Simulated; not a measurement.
{"formula": "ScGaTeO6", "space_group": "P-31c", "property": "lattice thermal conductivity", "of": {"temperature_K": 300}, "method": {"name": "the phonons' Boltzmann equation with three-phonon, four-phonon and isotope scattering, and wave-like tunnelling between branches, on forces from r²SCAN", "program": "The DFT code, phono3py 4.13 and FourPhonon 1.3, with our own scripts for the force constants", "known_error": "In our test of r²SCAN near 300 K on 44 crystals that are bonded in three dimensions, it lay typically 13% above single crystals' measured values and 50% above polycrystals', and one in ten was off by a factor of 2."}, "notes": ["The conductivity is a mean over directions, for the perfect lattice as it is at 0 K, whether or not that survives to this temperature.", "The force constants were fitted to the forces in 78 randomly displaced supercells, with Born charges found by perturbation theory with r²SCAN.", "The strongest bonds set the cubic forces' share, which says little of a loosely held atom.", "The carriers' medians are weighted by the heat that each mode carries, and that of the free path needn't be the product of the other two. These medians follow whichever modes still carry the heat, so more scattering can raise them.", "Branches are counted from the lowest at each wavevector.", "The phonons' mesh has 405 wavevectors, and a listed mode's share of the heat is that of all its equivalent wavevectors together. The modes nearest Γ also stand for the longer waves that the mesh misses, so their shares, and those of the lowest frequencies, depend on the mesh.", "Tunnelling between branches is in the conductivity, and is left out of the shares of the heat and of the medians.", "The crystal is taken as perfectly ordered, and any mixing of its elements on one kind of site, as in a solid solution, would usually lower the conductivity, and greatly if their masses differ widely.", "Wavevectors q are in the reciprocal axes of the conventional cell.", "The values leave out spin–orbit coupling.", "The remaining notes are on the crystal's structure and ground state.", "The gap in r²SCAN is typically 20 to 30% too narrow, by our tests."], "values": {"conductivity_W_per_m_K": 11, "conductivity_by_axis_W_per_m_K": {"a": 12, "b": 12, "c": 9.6}, "isotopically_pure_conductivity_W_per_m_K": 11, "conductivity_in_100_nm_grains_W_per_m_K": 6.7, "conductivity_by_axis_within_one_100_nm_grain_W_per_m_K": {"a": 7.2, "b": 7.2, "c": 5.7}, "frequency_below_which_heat_is_carried_in_100_nm_grains_cm-1": {"50%": 105, "90%": 272}, "percent_of_heat_by_the_lowest_three_branches_in_100_nm_grains": 55, "lattice_thermal_diffusivity_mm2_per_s": 4.2, "isochoric_heat_capacity_MJ_per_m3_K": 2.69, "heat_carriers": {"median_free_path_nm": 53, "median_speed_km_per_s": 3.7, "median_lifetime_ps": 12, "percent_of_heat_capacity_that_carries_half_the_heat": 0.84}, "frequency_below_which_heat_is_carried_cm-1": {"50%": 80, "90%": 215}, "percent_of_heat_by_frequency_cm-1": {"0 to 50": 26, "50 to 100": 40, "100 to 150": 16, "150 to 200": 7, "200 to 250": 3, "250 to 300": 3, "over 300": 4}, "percent_of_heat_by_branch": {"1": 31, "2": 17, "3": 22, "4": 5, "5": 6, "6": 2, "7 to 54": 18}, "modes_that_carry_the_most_heat": [{"branch": 3, "at": "q = (1/9, 0, 0)", "equivalent_wavevectors": 6, "frequency_cm-1": 65, "speed_km_per_s": 7.5, "lifetime_ps": 29, "percent_of_heat": 8.6}, {"branch": 1, "at": "q = (1/9, 0, 1/5)", "equivalent_wavevectors": 12, "frequency_cm-1": 42, "speed_km_per_s": 3.7, "lifetime_ps": 65, "percent_of_heat": 7.8}, {"branch": 1, "at": "q = (1/9, 0, 0)", "equivalent_wavevectors": 6, "frequency_cm-1": 33, "speed_km_per_s": 3.8, "lifetime_ps": 80, "percent_of_heat": 6.0}, {"branch": 3, "at": "q = (1/9, 0, 1/5)", "equivalent_wavevectors": 12, "frequency_cm-1": 81, "speed_km_per_s": 6.8, "lifetime_ps": 12, "percent_of_heat": 5.0}, {"branch": 3, "at": "q = (0, 0, 1/5)", "equivalent_wavevectors": 2, "frequency_cm-1": 46, "speed_km_per_s": 6.2, "lifetime_ps": 61, "percent_of_heat": 3.7}, {"branch": 2, "at": "q = (1/9, 0, 1/5)", "equivalent_wavevectors": 12, "frequency_cm-1": 46, "speed_km_per_s": 4.1, "lifetime_ps": 24, "percent_of_heat": 3.5}, {"branch": 1, "at": "q = (1/9, 0, 2/5)", "equivalent_wavevectors": 12, "frequency_cm-1": 63, "speed_km_per_s": 3.5, "lifetime_ps": 30, "percent_of_heat": 2.5}, {"branch": 2, "at": "q = (1/9, 0, 0)", "equivalent_wavevectors": 6, "frequency_cm-1": 38, "speed_km_per_s": 4.4, "lifetime_ps": 24, "percent_of_heat": 2.5}], "heat_capacity_weighted_anharmonic_linewidth_percent_of_frequency": 1.2, "cubic_forces_at_classical_thermal_displacements_percent_of_harmonic": 13, "four_phonon_percent_of_heat_carrying_phonons_scattering": 2, "tunnelling_percent_of_conductivity": 3}, "structure": {"cell": {"a": 5.038, "c": 9.15}, "sites": [["Sc", "2b", 0, 0, 0], ["Ga", "2c", "1/3", "2/3", 0.25], ["Te", "2d", "2/3", "1/3", 0.25], ["O", "12i", 0.0082, 0.3543, 0.6342]], "relaxed_in": "r²SCAN", "starting_structure": "a calculated one from the Alexandria database"}, "ground_state": {"method": "r²SCAN", "program": "dft", "energy_above_hull_meV_per_atom": 23, "magnetic_order": "none"}, "notes_on_the_results": {"notes": ["The conductivity would be 2% higher without four-phonon scattering, and unchanged in the relaxation-time approximation.", "Our own correction for the longest sound waves, which phono3py's mesh samples poorly, gives 16% of the conductivity.", "The grains' walls are taken to scatter every phonon. The conductivity in grains includes 0.37 W/(m K) of tunnelling, which was calculated again with the walls' scattering added to the modes' widths. The values by axis within one grain include tunnelling.", "Tunnelling isn't calculated again for the mean values without four-phonon scattering and with one isotope of each element, but is held at 0.37 W/(m K).", "By the fitted force constants, the lowest optical mode at Γ is 116 cm⁻¹, moving the atoms mostly perpendicular to c, with 45% of its kinetic energy on Te, 28% on Ga and 27% on O; and the lowest mode of the waves that double the cell, at A, is 74 cm⁻¹, moving the atoms mostly perpendicular to c, with 39% of its kinetic energy on Te, 27% on O, 23% on Ga and 10% on Sc. A mode can be low because its atoms are heavy, so these shares needn't show which atom is held most loosely.", "A separate calculation of its harmonic spectrum, by frozen waves, found no imaginary mode at its own wavevectors."]}, "run_times": {"this_property": ["Drawing of randomly displaced supercells: 2 s on 4 vCPUs (AMD EPYC).", "r²SCAN single point, 66 runs: from 7 s (90 atoms, 4 k-points) to 18 s (90 atoms, 2×2×2 k-mesh) on 16 vCPUs (AMD EPYC), summing to 13 min.", "r²SCAN single point, 16 runs (54 atoms): from 15 s (6 k-points) to 26 s (2×2×2 k-mesh) on 4 vCPUs (AMD EPYC), summing to 5.6 min.", "r²SCAN DFPT permittivity and Born charges with their ground state (18 atoms, 48 k-points, further k-points of its own for the field's response): 15 s on 16 vCPUs (AMD EPYC).", "phono3py and FourPhonon, phonon Boltzmann transport with three-phonon scattering and randomly sampled four-phonon processes, after a fit of force constants to given forces (18 atoms, 405 three-phonon q-points): 3.8 min on 16 vCPUs (AMD EPYC).", "Together these used 4.9 vCPU-hours."]}}